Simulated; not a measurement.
{"formula": "CaSbO2I", "space_group": "Cmcm", "property": "relaxed structure and formation energy", "method": {"name": "r²SCAN", "program": "our DFT code", "known_error": "On oxides and halides in our tests, it missed measured formation enthalpies by 0.07 eV per atom and volumes by 1% on average. Its competing phases and elements may have used any of our builds. Put on one zero, their energies agreed within 0.13 meV per atom in nine of ten, but about one magnetic run in fifty ended in another state."}, "notes": ["A learned potential took the relaxation's first steps, and DFT finished it. No distortion of lower symmetry was looked for, except any that an order of spins or orbitals brings, so the crystal may be unstable against one.", "The values with spin–orbit coupling rest on a further run, with no atom moved. All the others leave it out. In our tests on six compounds, our DFT code and VASP differed by 0.01 eV per atom on average in the coupling's effect on the formation energy.", "The hull is built from a list of measured and predicted phases of these elements, in the same method. Most of those were relaxed by a learned potential and then loosely by DFT, which in a few left the potential's cell as it was.", "Our list of phases has no other structure of this formula, so none was compared.", "The gap in r²SCAN is typically 20 to 30% too narrow, by our tests."], "values": {"formation_energy_eV_per_atom": -2.021, "energy_above_hull_meV_per_atom": 0, "cohesive_energy_eV_per_atom": 4.33, "band_gap_eV": 3.08, "gap_is_direct": false, "least_direct_gap_eV": 3.54, "density_g_per_cm3": 5.17, "volume_Å3_per_atom": 20.61, "magnetic_order": "none", "formation_energy_with_spin_orbit_eV_per_atom": -2.008, "band_gap_with_spin_orbit_eV": 3.02, "least_direct_gap_with_spin_orbit_eV": 3.48, "dimensions_of_bonding": 3, "is_polar": false, "nearest_neighbours_Å": {"Sb–O": 2.11, "Ca–O": 2.38, "Ca–I": 3.4}, "neighbours": {"Ca": "4 O at 2.38 Å, 4 I (2 at 3.40 and 2 at 3.61 Å) and 2 Sb at 3.55 Å [CaO₄I₄ square antiprism]", "Sb": "4 O at 2.11 Å, 2 Sb at 3.34 Å, 2 Ca at 3.55 Å and 4 I (2 at 3.61 and 2 at 3.70 Å) [1 more I at 4.38 Å]", "O": "2 Sb at 2.11 Å (104° apart) and 2 Ca at 2.38 Å", "I": "4 Ca (2 at 3.40 and 2 at 3.61 Å) and 4 Sb (2 at 3.61 and 2 at 3.70 Å)"}, "shortest_distances_of_other_pairs_Å": {"Ca–Ca": 3.64}, "lowest_mixture_of_other_formulas": [{"formula": "Ca3Sb5O9I3", "space_group": "P-1", "share_of_atoms": 0.571, "formation_energy_eV_per_atom": -1.883, "structure_is_by_analogy": true}, {"formula": "Ca2Sb2O5", "space_group": "Pnma", "share_of_atoms": 0.257, "formation_energy_eV_per_atom": -2.322, "structure_is_by_analogy": true}, {"formula": "CaI2", "space_group": "P-3m1", "share_of_atoms": 0.171, "formation_energy_eV_per_atom": -1.866, "structure_is_from": "the Materials Project"}], "energy_above_that_mixture_meV_per_atom": -28}, "structure": {"cell": {"a": 5.665, "b": 13.254, "c": 5.489}, "sites": [["Ca", "4c", 0, 0.0901, 0.25], ["Sb", "4c", 0, 0.4282, 0.25], ["O", "8e", 0.271, 0, 0], ["I", "4c", 0, 0.759, 0.25]], "relaxed_in": "r²SCAN", "before_relaxation": {"source": "a calculated one, made by putting other elements into a structure from the Materials Project or the Crystallography Open Database and relaxing it with the learned potential PET-OMat", "space_group": "Cmcm", "cell": {"a": 5.712, "b": 13.337, "c": 5.534}, "sites": [["Ca", "4c", 0, 0.0896, 0.25], ["Sb", "4c", 0, 0.4271, 0.25], ["O", "8e", 0.2699, 0, 0], ["I", "4c", 0, 0.7588, 0.25]]}}, "notes_on_the_results": {"notes": ["Through its 4 O and 4 I, Ca shares faces with 5 Sb, edges with 6 Ca and 2 Sb, and corners with 4 Ca and 4 Sb. Through its 4 O and 4 I, Sb shares faces with 5 Ca, edges with 2 Ca and 6 Sb, and corners with 4 Ca and 4 Sb.", "The formation energy is relative to fcc Ca, rhombohedral Sb, O₂ molecules and solid I₂.", "The relaxed crystal is itself among the listed phases, one from OQMD.", "No moments survive from a start with parallel spins.", "The band gap is indirect, from a point near k = (0.4, 1, 0) to a point near k = (0.15, 0, 0). The least direct gap lies at a point near k = (0.4, 1, 0). Here k is in the reciprocal axes of the conventional cell."]}, "run_times": {"relaxation_and_ground_state": ["Our DFT code, r²SCAN single point, 2 runs (10 atoms): 11 s (36 k-points) and 14 s (48 k-points, spin-polarised) on 4 vCPUs (Intel Xeon).", "Our DFT code, r²SCAN relaxation (10 atoms, 48 k-points, 6 steps): 20 s on 4 vCPUs (Intel Xeon).", "Our DFT code, r²SCAN relaxation (10 atoms, 200 k-points, 2 steps): 19 s on 16 vCPUs (Intel Xeon).", "Our DFT code, r²SCAN single point with band energies, 3 runs (10 atoms, 48 k-points): from 10 s (bands at 11 k-points) to 18 s (bands at 60 k-points) on 4 vCPUs (Intel Xeon), summing to 43 s.", "Our DFT code, r²SCAN+SOC single point with band energies (10 atoms, 36 k-points, bands at 13 k-points): 7 s on 16 vCPUs (AMD EPYC).", "Together these used 13 vCPU-minutes."]}}